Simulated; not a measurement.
{"formula": "Rb2Hg2Te2Se", "space_group": "C2/m", "property": "relaxed structure and formation energy", "method": {"name": "r²SCAN+rVV10", "program": "dft"}, "notes": ["A learned potential took the relaxation's first steps, and DFT finished it. No distortion of lower symmetry was looked for, except any that an order of spins or orbitals brings, so the crystal may be unstable against one.", "The values with spin–orbit coupling rest on a further run, with no atom moved. All the others leave it out.", "The hull is built from a list of measured and predicted phases of these elements, in the same method. Most of those were relaxed by a learned potential and then loosely by DFT, which in a few left the potential's cell as it was.", "Our list of phases has no other structure of this formula, so none was compared.", "Without spin–orbit coupling, a narrow gap in r²SCAN+rVV10 of a compound of Sb, Te, Hg or Tl can be too wide as well as too narrow.", "With spin–orbit coupling a gap in r²SCAN+rVV10 is usually too narrow, so it needn't be nearer the real one than the gap without."], "caution": "Some of these results are doubtful; see the notes after them.", "values": {"formation_energy_eV_per_atom": -0.704, "energy_above_hull_meV_per_atom": 41, "cohesive_energy_eV_per_atom": 2.26, "band_gap_eV": 0.61, "gap_is_direct": false, "least_direct_gap_eV": 0.84, "density_g_per_cm3": 5.95, "volume_Å3_per_atom": 36.15, "magnetic_order": "none", "formation_energy_with_spin_orbit_eV_per_atom": -0.71, "band_gap_with_spin_orbit_eV": 0.51, "least_direct_gap_with_spin_orbit_eV": 0.81, "dimensions_of_bonding": 3, "is_polar": false, "nearest_neighbours_Å": {"Hg–Se": 2.62, "Hg–Te": 2.83, "Rb–Se": 3.33}, "neighbours": {"Rb": "2 Se at 3.33 Å (89° apart), 5 Te (2 at 3.80, 2 at 4.03 and 1 at 4.21 Å) and 5 Hg (2 at 4.22, 2 at 4.25 and 1 at 4.36 Å)", "Hg": "1 Se at 2.62 Å and 3 Te (2 at 2.83 and 1 at 3.11 Å) [HgSeTe₃ tetrahedron, angles 102 to 118°]", "Te": "3 Hg (2 at 2.83 and 1 at 3.11 Å) and 5 Rb (2 at 3.80, 2 at 4.03 and 1 at 4.21 Å)", "Se": "2 Hg at 2.62 Å (180° apart) and 4 Rb at 3.33 Å"}, "shortest_distances_of_other_pairs_Å": {"Hg–Hg": 3.68}, "lowest_mixture_of_other_formulas": [{"formula": "Rb2HgTe2", "space_group": "Ibam", "share_of_atoms": 0.357, "formation_energy_eV_per_atom": -0.904, "structure_is_from": "OQMD"}, {"formula": "Rb2Hg3Se4", "space_group": "Ibam", "share_of_atoms": 0.321, "formation_energy_eV_per_atom": -0.714, "structure_is_from": "the Materials Project"}, {"formula": "Rb2Hg3Te4", "space_group": "Pbcn", "share_of_atoms": 0.321, "formation_energy_eV_per_atom": -0.601, "structure_is_from": "the Materials Project"}], "energy_above_that_mixture_meV_per_atom": 41}, "structure": {"cell": {"a": 15.515, "b": 4.642, "c": 8.742, "beta": 126.49}, "sites": [["Rb", "4i", 0.4456, 0, 0.2037], ["Hg", "4i", 0.2008, 0, 0.3008], ["Te", "4i", 0.1766, 0, 0.6288], ["Se", "2a", 0, 0, 0]], "relaxed_in": "r²SCAN+rVV10", "before_relaxation": {"source": "a calculated one from the Alexandria database", "space_group": "C2/m", "cell": {"a": 15.637, "b": 4.729, "c": 9.034, "beta": 125.17}, "sites": [["Rb", "4i", 0.4467, 0, 0.2019], ["Hg", "4i", 0.1971, 0, 0.2991], ["Te", "4i", 0.1784, 0, 0.6236], ["Se", "2a", 0, 0, 0]]}}, "notes_on_the_results": {"notes": ["With a gap as narrow as this crystal's, r²SCAN+rVV10 can put the wrong valley lowest, as it does in Ge.", "Through its 3 Te and 1 Se, Hg shares edges with 2 Hg, and corners with 3 Hg (Hg–Te/Se–Hg 110 to 180°). That count leaves out Rb.", "The formation energy is relative to bcc Rb, solid Hg, trigonal Te and trigonal Se.", "No moments survive from a start with parallel spins.", "The band gap is indirect, from Γ to a point near k = (0.8, 0, 0.17). The least direct gap lies at a point near k = (0.68, 0, 0.25). Here k is in the reciprocal axes of the conventional cell."], "on_the_method": {"known_error": "On compounds with a large volume per atom in our tests, it missed measured formation enthalpies by 0.06 eV per atom and volumes by 1.7% on average. Its competing phases and elements may have used any of our builds. Put on one zero, their energies agreed within 0.13 meV per atom in nine of ten, but about one magnetic run in fifty ended in another state."}}, "run_times": {"relaxation_and_ground_state": ["The learned potential PET-MAD, first guess at the structure, which DFT may not use (7 atoms): 16 s on 4 vCPUs (Intel Xeon).", "r²SCAN+rVV10 single point, 3 runs (7 atoms): from 7 s (48 k-points) to 29 s (192 k-points) on 4 vCPUs (Intel Xeon), summing to 59 s.", "r²SCAN+rVV10 relaxation, 2 runs (7 atoms): 16 s (189 k-points, 5 steps) and 41 s (72 k-points, 8 steps) on 16 vCPUs (Intel Xeon).", "r²SCAN+rVV10 single point with band energies (7 atoms, 108 k-points, bands at 157 k-points): 12 s on 16 vCPUs (Intel Xeon).", "r²SCAN+rVV10 single point with band energies, 2 runs (7 atoms, 108 k-points): 17 s (bands at 10 k-points) and 31 s (bands at 22 k-points) on 4 vCPUs (Intel Xeon).", "r²SCAN+rVV10+SOC single point with band energies, 2 runs (7 atoms, 48 k-points): 9 s (bands at 13 k-points) and 13 s (with a search for the band edges over many further k-points) on 16 vCPUs (Intel Xeon).", "Together these used 32 vCPU-minutes."]}}